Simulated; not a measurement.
{"formula": "YAg5", "space_group": "F-43m", "property": "plasma frequency and Fermi velocity", "method": {"name": "r²SCAN", "program": "The DFT code and BoltzTraP2 26.3.1", "known_error": "In our tests on 28 metals, its plasma frequencies missed the measured ones by 13% in the median and were mostly too high, most of all in the magnets Fe and FeSn, at 1.7 and 2.6 times the measured."}, "notes": ["BoltzTraP2 interpolated the bands from 2600 irreducible k-points. The sums over the Fermi surface are at 300 K, without spin–orbit coupling. The plasma frequency is Drude's, unscreened. All electrons are taken to have one mean free path λ, which isn't calculated. Correlations that make electrons heavier are left out."], "caution": "The crystal's structure or ground state is in some doubt; see the notes after the results.", "values": {"plasma_frequency_eV": 4.01, "rms_fermi_velocity_1e5_m_per_s": 4.48, "resistivity_times_mean_free_path_1e-16_ohm_m2": 15.9}, "structure": {"cell": {"a": 7.758}, "sites": [["Y", "4a", 0, 0, 0], ["Ag", "4c", 0.25, 0.25, 0.25], ["Ag", "16e", 0.6245, 0.6245, 0.6245]], "relaxed_in": "r²SCAN", "starting_structure": "a calculated one from the Alexandria database"}, "ground_state": {"method": "r²SCAN", "program": "dft", "energy_above_hull_meV_per_atom": 30, "magnetic_order": "none"}, "notes_on_the_results": {"notes": ["On their own k-mesh, these sums have 0.60 states per eV and atom at the Fermi level.", "The remaining notes are on the crystal's structure and ground state.", "Learned potentials relaxed some other structures of this formula and put them higher, and DFT didn't calculate them, so one may still be lower."]}, "run_times": {"this_property": ["r²SCAN single point with band energies, 8 runs (6 atoms, 7×7×7 k-mesh): from 10 s (bands at 35 k-points) to 60 s (bands at 320 k-points) on 4 vCPUs (AMD EPYC), summing to 4.5 min.", "r²SCAN single point with band energies, 4 runs (6 atoms, 7×7×7 k-mesh): from 9 s (bands at 413 k-points) to 22 s (bands at 1,300 k-points) on 16 vCPUs (AMD EPYC), summing to 71 s.", "BoltzTraP2, band interpolation and Boltzmann transport, 6 runs (6 atoms, 4 bands): from 8 s (35 irreducible k-points) to 94 s (2,600 irreducible k-points) on 4 vCPUs (AMD EPYC), summing to 2.6 min.", "Together these used 48 vCPU-minutes."]}}